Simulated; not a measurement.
{"formula": "PbB4O7", "space_group": "Pmn2_1", "property": "elastic stiffness", "method": {"name": "r²SCAN, from the stresses under strains of about 1% with the atoms relaxed, at 0 K", "program": "dft", "known_error": "In our tests of r²SCAN on semiconductors and insulators without moments, the bulk modulus was typically 6% from the measured one (167 crystals), and the shear modulus 4%, mostly too high (57)."}, "notes": ["The constants are the independent ones, in Voigt's notation, with x along a and y in the plane of a and b.", "The first three moduli are a polycrystal's, as Hill's means of Reuss's and Voigt's bounds, and they give the sound speeds and the Debye temperature. The hydrostatic bulk modulus is a single crystal's, in the limit of zero pressure. The minimum conductivity is Cahill's estimate of what vibrations alone would carry in the same solid fully disordered, at high temperature, and isn't the crystal's.", "An elastically stable crystal can still have unstable vibrations.", "The values leave out spin–orbit coupling.", "The remaining notes are on the crystal's structure and ground state.", "The gap in r²SCAN is typically 20 to 30% too narrow, by our tests.", "With spin–orbit coupling a gap in r²SCAN is usually too narrow, so it needn't be nearer the real one than the gap without."], "values": {"bulk_modulus_GPa": 159, "shear_modulus_GPa": 128, "young_modulus_GPa": 303, "poisson_ratio": 0.18, "elastically_stable": true, "elastic_constants_GPa": {"C11": 301, "C12": 81.4, "C13": 68.8, "C22": 342, "C23": 62.3, "C33": 365, "C44": 116, "C55": 134, "C66": 129}, "density_g_per_cm3": 5.85, "hydrostatic_bulk_modulus_GPa": 159, "bulk_modulus_bounds_GPa": [159, 159], "shear_modulus_bounds_GPa": [128, 129], "universal_anisotropy_index": 0.05, "bulk_over_shear_modulus": 1.24, "young_moduli_along_x_y_z_GPa": [273, 314, 343], "linear_compressibilities_along_x_y_z_per_TPa": [2.33, 2.01, 1.96], "longitudinal_sound_speed_km_per_s": 7.51, "transverse_sound_speed_km_per_s": 4.68, "mean_sound_speed_km_per_s": 5.16, "debye_temperature_K": 750, "minimum_lattice_thermal_conductivity_W_per_m_K": 2.2}, "measured": ["Measured: density 5.85 g/cm³."], "structure": {"cell": {"a": 10.858, "b": 4.46, "c": 4.249}, "sites": [["Pb", "2a", 0, 0.1962, 0], ["B", "4b", 0.1221, 0.6741, 0.4926], ["B", "4b", 0.2485, 0.8233, 0.9653], ["O", "2a", 0, 0.7641, 0.3852], ["O", "4b", 0.1367, 0.7304, 0.8245], ["O", "4b", 0.1446, 0.3609, 0.419], ["O", "4b", 0.2194, 0.872, 0.3197]], "relaxed_in": "r²SCAN", "starting_structure": "a measured one from the Crystallography Open Database"}, "ground_state": {"method": "r²SCAN", "program": "dft", "energy_above_hull_meV_per_atom": 0, "magnetic_order": "none"}, "run_times": {"this_property": ["r²SCAN relaxation in a fixed cell for the elastic constants, 7 runs (24 atoms, 100 k-points): from 14 s (2 steps) to 26 s (5 steps) on 16 vCPUs (AMD EPYC), summing to 2.5 min."]}}